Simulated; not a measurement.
{"formula": "YPdBi", "space_group": "F-43m", "property": "point defect", "of": {"defect": "Bi vacancy"}, "method": {"name": "DD-RSH-CAM supercell at one k-point, with the atoms held where r²SCAN left them after a search in PBEsol, and corrected for its size", "program": "VASP 6.6.1, with our DFT code for the band gap and the permittivities, and pydefect 0.10.1 for the correction", "known_error": "This sort of defect wasn't checked systematically, but donors' levels deeper than 0.1 eV were 0.4 eV from measured ones on average, and anion vacancies' 0.2 eV."}, "notes": ["Those differ slightly, which adds to the error of any difference between the runs, and can by itself fail a check.", "Charges from +3 to −1 were calculated, in a supercell of 48 atoms whose images lie 11.6 Å apart. There, at one mean-value k-point, away from Γ, VASP relaxed 13 defect structures with PBEsol, and then, with r²SCAN, the best at each charge that the defect held. A relaxation stops, often at its first step in the second functional, once it is predicted to gain under 4 meV more in the first or 8 meV in the second, and that gain is counted. One that runs out of steps may have up to 50 meV left. The size correction (after Kumagai and Oba) uses a static permittivity of 19.9, from our DFT code's perturbation theory with r²SCAN. That functional gives this crystal a direct gap of only 0.18 eV, so the permittivity is a rough one, from a coarse k-mesh that avoids the points of high symmetry.", "This method has missed carriers that trap themselves on low-spin Co in its oxides, so it may miss one on Pd here, and a level near a band edge may in truth be deeper.", "The remaining notes are on the crystal's structure and ground state.", "The ground state's two gaps alone don't show whether spin–orbit coupling has inverted the bands.", "Without spin–orbit coupling, the gap in r²SCAN of a compound of Pb, Bi or Po can be far wider than the real one, as it is in PbTe and Bi₂Te₃.", "With spin–orbit coupling a gap in r²SCAN is usually too narrow, unless the bands are inverted, so it needn't be nearer the real one than the gap without."], "caution": "Some of these results are doubtful; see the notes after them.", "values": {"host_band_gap_eV": 0.1}, "structure": {"cell": {"a": 6.686}, "sites": [["Y", "4a", 0, 0, 0], ["Pd", "4c", 0.25, 0.25, 0.25], ["Bi", "4b", 0.5, 0.5, 0.5]], "relaxed_in": "r²SCAN", "starting_structure": "a calculated one from the Materials Project"}, "ground_state": {"method": "r²SCAN", "program": "our DFT code", "energy_above_hull_meV_per_atom": 0, "magnetic_order": "none"}, "notes_on_the_results": {"notes": ["VASP then ran DD-RSH-CAM on three of the defect's structures and on the perfect cell, with the atoms held. Those are the states that were stable in r²SCAN or might become so, and the hybrid hasn't tested any other charge. The valence-band top is the perfect cell's highest level, moved by r²SCAN's step from its k-point to the true top, and the gap of 0.1 eV is DD-RSH-CAM's by our DFT code. These values leave out spin–orbit coupling, which narrows the ground state's gap by 0.12 eV. DD-RSH-CAM's share of exact exchange falls from 100% at short range to 4% at long range, which is the inverse of the crystal's electronic permittivity, and is half way between at 0.4 Å. Where a band edge is made of d levels whose shell isn't full, DD-RSH-CAM's gap can be far too wide: by 1 to 3 eV in the monoxides from MnO to NiO (Liu et al., 2020, J. Phys.: Condens. Matter 32, 015502). In our tests it is 0.7 eV too wide in TiO₂, whose shell is empty, and in LiCoO₂, whose cobalt has no moment, it is 6.5 eV where HSE06 gives 4.2.", "A carrier is widely spread in the hybrid. In so small a cell its exchange with itself and the size correction then make its level too deep, so that isn't settled.", "As the Fermi level rises through the gap, the defect's charge goes from +1 to 0. (+1/0) isn't settled, and came out 0.02 eV above the valence-band top and 0.09 eV below the conduction-band bottom. No negative state was found to be stable in the gap (though the crossing (0/−1) lies only 0.08 eV inside the conduction band).", "Counting from the valence-band top, the study from r²SCAN's energies, in HSE06's gap of 0.3 eV, has (+1/0) at 0.08 eV. That puts (+1/0) 0.22 eV below HSE06's conduction-band bottom.", "At a charge of +1, its 4 nearest Pd (at first 2.90 Å away) move about 0.1 Å outwards, and its 6 nearest Y (at first 3.34 Å away) move by under 0.05 Å on average. At a charge of 0, with one unpaired electron and 54% of the atoms' spin on six Y and one Pd, its 4 nearest Pd (at first 2.90 Å away) move about 0.05 Å outwards, and its 6 nearest Y (at first 3.34 Å away) move about 0.05 Å inwards.", "At a charge of 0 a carrier has a wide orbital, which in so small a cell gains up to 0.08 eV too much by exchange with itself, so it may be bound that much less."]}, "run_times": {"this_property": ["Our DFT code, r²SCAN DFPT permittivity and Born charges with their ground state (3 atoms, 8×8×8 k-mesh, 13×13×13 k-mesh for the density and further k-points of its own for the field's response): 25 s on 4 vCPUs (AMD EPYC).", "Our DFT code, RPA@r²SCAN dielectric matrix at one q-point with its ground state (3 atoms, 2×2×2 k-mesh, 671 empty bands, 150 eV screening cutoff): 6 s on 4 vCPUs (AMD EPYC).", "Our DFT code, DD-RSH-CAM single point (3 atoms, 6×6×6 k-mesh): 11 s on 16 vCPUs (AMD EPYC).", "Our DFT code, DD-RSH-CAM's screened stand-in single point with band energies, 4 runs (3 atoms, 6×6×6 k-mesh): from 20 s (bands at 1 k-point) to 26 s (bands at 2 k-points) on 16 vCPUs (AMD EPYC), summing to 90 s.", "Our DFT code, r²SCAN single point (3 atoms, 5×5×5 k-mesh): 5 s on 4 vCPUs (AMD EPYC).", "Our DFT code, HSE06 single point with band energies, 4 runs (3 atoms, 6×6×6 k-mesh): from 14 s (bands at 1 k-point) to 19 s (bands at 2 k-points) on 16 vCPUs (AMD EPYC), summing to 68 s.", "Our DFT code, r²SCAN single point with band energies (3 atoms, 6×6×6 k-mesh, bands at 4 k-points): 6 s on 4 vCPUs (AMD EPYC).", "Our DFT code, r²SCAN DFPT permittivity and Born charges with their ground state (3 atoms, 5×5×5 k-mesh): 35 s on 4 vCPUs (AMD EPYC).", "Our DFT code, r²SCAN DFPT Γ-point phonons with their ground state (3 atoms, 5×5×5 k-mesh): 47 s on 4 vCPUs (AMD EPYC).", "pydefect, finite-size charge corrections, 16 runs: 1 to 3 s each on 4 vCPUs, summing to 31 s.", "Its runs, timed or not, include those on the perfect crystal, and the semilocal search for the defect's structures."]}}